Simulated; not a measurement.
{"material": "Pt₃Al", "family": "compounds of solder joints and wire bonds", "design": {"compound": "Pt3Al", "pad": "Pt", "solder": "Al"}, "formula": "Pt3Al", "started_from": "a structure of the plain compound from a list of calculated crystals, which a learned potential may have relaxed", "space_group_of_that_start": "P4/mbm", "method": "r²SCAN, at 0 K, with the cell and atoms relaxed and without spin–orbit coupling", "check_against_measurements": {"summary": "For plain compounds the change of volume passed its check against diffraction, where differences between two missed by 1.6 percentage points (root mean square, 106 crystals), or 2.1 for those of Fe and Co (19). Differences in the heat missed calorimetry's by 11 kJ for each mole of atoms on 44 crystals, and by 9 on 8 of Fe and Co. Young's modulus was compared with measurements on 15, one of them calculated in another structure, while Fe₃Al, tried later, gave no value. The energy above rivals is unchecked.", "properties": {"change of volume": {"bar": "met", "least_change_taken_as_resolved": "2.2 percentage points"}, "heat of reaction": {"bar": "missed, with an error in a change of 11 kJ for each mole of atoms, against a bar of 8 and 27 for predicting no change", "least_change_taken_as_resolved": "11.1 kJ/mol of atoms"}, "Young's modulus": {"bar": "missed, with an error in a ratio of a factor of 1.33, against a bar of 1.22 and 1.58 for predicting no change", "least_change_taken_as_resolved": "34%"}}}, "warnings": "The compound is in the lowest of the ordered structures that were tried, which isn't always the one that is known, and it may form only when hot or under pressure. Most measured compounds of Cu, Ni, Fe and Co give out more heat than is calculated, so a positive heat needn't mean that one doesn't form. The rivals are the elements and a list of binary compounds, calculated in the same way, with no solid solutions or ternary compounds. Phonons aren't tested.", "volume_change_on_forming_from_the_solid_elements_percent": -4.54, "heat_of_formation_kJ_per_mole_of_atoms": -71.09, "energy_above_its_rivals_kJ_per_mole_of_atoms": -5.53, "rivals_lowest_mixture_by_shares_of_the_atoms": {"Pt": 0.25, "Pt2Al": 0.75}, "largest_move_of_an_atom_on_relaxing_angstrom": 0.05, "largest_strain_of_the_cells_shape_percent": 0.1, "passes_the_test_of_stability": true, "test_of_stability": "On relaxing, no atom moves by over 0.6 Å and the cell's shape strains by at most 12%. The crystal also lies at most 5 kJ for each mole of atoms above its rivals, or, if the compound without additives already lies above its own rivals, at most 5 kJ more than that.", "volume_cubic_angstrom_per_atom": 14.745, "density_g_per_cm3": 17.237, "structure_before_relaxing": {"cell_angstrom": [[5.5182, 0.0, 0.0], [0.0, 5.5182, 0.0], [0.0, 0.0, 7.9284]], "symbols": ["Al", "Al", "Al", "Al", "Pt", "Pt", "Pt", "Pt", "Pt", "Pt", "Pt", "Pt", "Pt", "Pt", "Pt", "Pt"], "fractional_positions": [[0.5, 0.0, 0.23666], [0.0, 0.5, 0.76334], [0.0, 0.5, 0.23666], [0.5, 0.0, 0.76334], [0.24331, 0.74331, 0.0], [0.0, 0.0, 0.25385], [0.69263, 0.19263, 0.5], [0.19263, 0.30737, 0.5], [0.75669, 0.25669, 0.0], [0.80737, 0.69263, 0.5], [0.30737, 0.80737, 0.5], [0.74331, 0.75669, 0.0], [0.5, 0.5, 0.25385], [0.0, 0.0, 0.74615], [0.25669, 0.24331, 0.0], [0.5, 0.5, 0.74615]]}, "structure_after_relaxing": {"cell_angstrom": [[5.4726, 0.0, 0.0], [0.0, 5.4726, 0.0], [-0.0, 0.0, 7.8776]], "symbols": ["Al", "Al", "Al", "Al", "Pt", "Pt", "Pt", "Pt", "Pt", "Pt", "Pt", "Pt", "Pt", "Pt", "Pt", "Pt"], "fractional_positions": [[0.5, 0.0, 0.23658], [0.0, 0.5, 0.76342], [0.0, 0.5, 0.23658], [0.5, 0.0, 0.76342], [0.23625, 0.73625, 0.0], [0.0, -0.0, 0.25399], [0.68934, 0.18934, 0.5], [0.18934, 0.31066, 0.5], [0.76375, 0.26375, 0.0], [0.81066, 0.68934, 0.5], [0.31066, 0.81066, 0.5], [0.73625, 0.76375, 0.0], [0.5, 0.5, 0.25399], [0.0, -0.0, 0.74601], [0.26375, 0.23625, 0.0], [0.5, 0.5, 0.74601]]}, "hill_moduli_GPa": {"young": 226.1, "bulk": 240.9, "shear": 84.1}, "elastic_constants_in_the_relaxed_structures_axes_GPa": [[371.2, 150.5, 196.0, 0.0, 0.0, -0.0], [150.5, 371.2, 196.0, 0.0, 0.0, 0.0], [196.0, 196.0, 340.9, 0.0, 0.0, 0.0], [0.0, 0.0, 0.0, 99.5, -0.0, 0.0], [0.0, 0.0, 0.0, -0.0, 99.5, 0.0], [-0.0, 0.0, 0.0, 0.0, 0.0, 55.6]], "elasticity": "Voigt order xx, yy, zz, yz, xz, xy, with engineering shears, from stresses under strains of about 1% with the atoms relaxed. The moduli are Hill's means for random grains.", "run_times": ["r²SCAN relaxation of the cell, 2 runs (16 atoms): 31 to 89 s each on 16 vCPUs (AMD EPYC).", "r²SCAN relaxation in a strained cell, 6 runs (16 atoms): 55 to 170 s each on 16 vCPUs (AMD EPYC, Intel Xeon).", "r²SCAN bands in the DFT code (16 atoms): 12 s on 16 vCPUs (AMD EPYC)."]}